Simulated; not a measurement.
{"formula": "C18H11ClN2S", "space_group": "P-1", "property": "band gap", "method": {"name": "HSE06, without phonons or spin–orbit coupling, but for the values that name the coupling", "program": "dft", "known_error": ""}, "notes": ["HSE06's band edges were sought on its k-mesh, at points where the ground state's bands lie at or near their edges, and where its own levels pointed to a narrower gap. So a place that symmetry doesn't fix is usually taken from those bands, and is only rough.", "Coordinates of k are in the reciprocal axes of the conventional cell."], "structure": {"cell": {"a": 7.434, "b": 8.7, "c": 11.477, "alpha": 91.28, "beta": 102.82, "gamma": 99.39}, "sites": [["C", "2i", 0.0024, 0.0816, 0.1537], ["C", "2i", 0.0472, 0.6865, 0.7459], ["C", "2i", 0.0721, 0.2155, 0.2293], ["C", "2i", 0.0778, 0.6767, 0.087], ["C", "2i", 0.0809, 0.7399, 0.3269], ["C", "2i", 0.0877, 0.3308, 0.8748], ["C", "2i", 0.0884, 0.3002, 0.7558], ["C", "2i", 0.1881, 0.9532, 0.8988], ["C", "2i", 0.2372, 0.7216, 0.7996], ["C", "2i", 0.2463, 0.7186, 0.1704], ["C", "2i", 0.2503, 0.7508, 0.2911], ["C", "2i", 0.2553, 0.0558, 0.573], ["C", "2i", 0.3074, 0.8542, 0.8765], ["C", "2i", 0.3524, 0.2061, 0.431], ["C", "2i", 0.3466, 0.6158, 0.5246], ["C", "2i", 0.4265, 0.0962, 0.6538], ["C", "2i", 0.4313, 0.7982, 0.3767], ["C", "2i", 0.4714, 0.7386, 0.4906], ["H", "2i", -0.008, 0.584, 0.6854], ["H", "2i", 0.075, 0.6505, -0.0061], ["H", "2i", 0.0793, 0.7648, 0.4196], ["H", "2i", 0.0963, 0.0053, 0.1364], ["H", "2i", 0.1409, 0.9776, 0.5969], ["H", "2i", 0.2189, 0.3092, 0.7274], ["H", "2i", 0.2422, 0.0575, 0.9576], ["H", "2i", 0.3295, 0.6446, 0.7814], ["H", "2i", 0.3764, 0.7228, 0.1415], ["H", "2i", 0.4558, 0.8799, 0.9184], ["H", "2i", 0.4499, 0.045, 0.7396], ["N", "2i", 0.2185, 0.1075, 0.4627], ["N", "2i", 0.2509, 0.5114, 0.553], ["S", "2i", 0.3167, 0.2719, 0.2851], ["Cl", "2i", 0.3004, 0.3809, 0.9783]], "relaxed_in": "r²SCAN+rVV10", "starting_structure": "a measured one from the Crystallography Open Database"}, "values": {"band_gap_eV": 3.57, "gap_type": "indirect", "valence_top_at": "near k = (0.22, 0, −0.22)", "conduction_bottom_at": "zone-boundary point k = (0.5, −0.5, 0)", "least_direct_gap_eV": 3.63, "least_direct_gap_at": "near k = (−0.33, 0.2, 0.24)", "band_gap_with_spin_orbit_eV": 3.57}, "ground_state": {"method": "r²SCAN+rVV10", "program": "dft", "energy_above_hull_meV_per_atom": 284, "band_gap_eV": 2.84, "magnetic_order": "none"}, "notes_on_the_results": {"notes": ["Spin–orbit coupling doesn't change the gap in r²SCAN on this structure, and so is taken not to change HSE06's.", "The remaining notes are on the crystal's structure and ground state.", "Its volume ends 6% smaller than in the measured structure from which it began. The calculation leaves out thermal and zero-point expansion."]}, "run_times": {"this_property": ["HSE06 single point with band energies (66 atoms, 12 k-points, bands at 8 k-points): 43 s on 32 vCPUs (Intel Xeon).", "r²SCAN single point, 2 runs (66 atoms): 10 s (12 k-points) and 36 s (60 k-points) on 16 vCPUs (Intel Xeon).", "r²SCAN single point with band energies, 2 runs (66 atoms, 12 k-points): 16 s (bands at 52 k-points) and 48 s (bands at 95 k-points) on 16 vCPUs.", "r²SCAN+SOC single point with band energies (66 atoms, 12 k-points, with a search for the band edges over many further k-points): 22 s on 16 vCPUs (AMD EPYC).", "Together these used 58 vCPU-minutes.", "Of these, the runs added for a study of the band edges with spin–orbit coupling (methods run: r²SCAN, r²SCAN+SOC) used 35 vCPU-minutes.", "A calculation may also rest on runs that weren't added for it."]}}